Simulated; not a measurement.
{"formula": "EuCdPb", "space_group": "P6_3mc", "property": "Bader charges", "method": {"name": "r²SCAN, with Bader's analysis of the density", "program": "our DFT code", "known_error": "In our tests on over 100 crystals, our DFT code's and VASP's mean charges of an element differed by 0.01 e in the median, and by about 0.3 e at most, in perchlorates, where our DFT code's match a calculation with all the electrons."}, "notes": ["A Bader charge is not an oxidation state: in a salt it's usually smaller, and in an alloy it also counts how the atoms share the space.", "Our own script averages the atoms' charges, and gives any maximum of the density on a bond between two like atoms of a non-metal or metalloid to those atoms.", "Electrons between the atoms, as in an electride, count as an atom's unless the density has a maximum there.", "The values leave out spin–orbit coupling.", "The remaining notes are on the crystal's structure and ground state.", "r²SCAN puts Eu's filled 4f levels too high, which narrows the gap of a compound of divalent Eu or closes it, and its volume can be 5% too small.", "r²SCAN can choose the wrong magnetic order in a metal."], "caution": "The crystal's structure or ground state is in some doubt; see the notes after the results.", "values": {"mean_charges_e": {"Eu": 1.23, "Cd": -0.28, "Pb": -0.96}, "mean_basin_volumes_Å3": {"Eu": 22.9, "Cd": 27.1, "Pb": 37.1}}, "structure": {"cell": {"a": 5.025, "c": 7.967}, "sites": [["Eu", "2a", 0, 0, 0], ["Cd", "2b", "1/3", "2/3", 0.2009], ["Pb", "2b", "1/3", "2/3", 0.7917]], "relaxed_in": "r²SCAN", "starting_structure": "a calculated one from the Materials Project"}, "ground_state": {"method": "r²SCAN", "program": "our DFT code", "energy_above_hull_meV_per_atom": 0, "magnetic_order": "ferromagnetic", "kind_of_order_is_decided_in_this_method": false}, "notes_on_the_results": {"notes": ["The remaining notes are on the crystal's structure and ground state.", "Learned potentials relaxed some other structures of this formula and put them higher, and DFT didn't calculate them, so one may still be lower.", "The magnetic order is undecided, since the lowest states are too close to rank with confidence.", "Spin–orbit coupling takes the ground state's density of states at the Fermi level from 0.13 to 0.20 per eV per atom."]}, "run_times": {"this_property": ["Our DFT code, r²SCAN single point with Bader charges (6 atoms, 800 k-points, spin-polarised): 71 s on 4 vCPUs (AMD EPYC)."]}}